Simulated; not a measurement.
{"material": "amorphous Si₃₁Ge₇Te₆₂", "family": "selector and phase-change alloys", "design": {"base": "Te", "second": "Si", "second_percent": 31, "third": "Ge", "third_percent": 7, "fourth": null, "fourth_percent": 0}, "nominal_atomic_percent": {"Ge": 7.0, "Si": 31.0, "Te": 62.0}, "method": "One cell of this glass, which learned potentials quenched from the melt and DFT then relaxed. One cell's values scatter about the glass's. The melts were cooled under a load, which was chosen to bring six trial glasses near their measured densities. So fast a quench leaves more disorder than a real glass has, and the composition may really crystallise or unmix. VASP then calculated the cells in r²SCAN+rVV10 at one k-point, without spin. A cell counts as relaxed if no force is over 0.15 eV/Å. A learned potential proposes how the ions follow a strain or a field, and directions in which it slides are pinned. That can leave one cell's modulus a fifth too high. The moduli are Voigt's averages, an upper bound. Neighbours are counted within 0.4 Å of the sum of their covalent radii but not across four-membered rings, and their means are over the atoms. The mean bond length averages each kind of bond's median. The formation energy is from the elements' crystals and molecules, whose runs had their own cutoff and k-meshes, with no correction. The electrons' responses are plain r²SCAN's. The spectrum is of independent electrons on a finer mesh, with the empty bands raised by HSE06's shift. Tauc's line is fitted where α is 100,000 to 400,000 per cm. The index is at 1550 nm, from that spectrum alone. The index leaves out the defects' absorption, below the Tauc gap or under 0.25 eV in r²SCAN. A nearly gapless cell's index can be a fifth from the others'.", "check_against_measurements": {"summary": "Against measurements on chalcogenide films and glasses, this method's mean error, and its root-mean-square error in a change, were: density 3% low and 4% (32 cases, and 1 with no value); Young's modulus 14% low and 20% (32 cases); index 7% high and 11% (18 cases); dielectric constant κ 4% high and 24% (8 cases, and 2 with no value); Tauc gap 22% low and 29% (27 cases). Over amorphous materials of all sorts, they were 1% high and 2% for 50 bond lengths, and 1% high and 13% for 53 coordination numbers. Between like materials the Tauc gap did no better than predicting no change. There were too few cases to judge dielectric constant κ. No formation energy or thermal conductivity was compared.", "properties": {"density": {"bar": "met", "least_change_taken_as_resolved": "10%"}, "Young's modulus": {"bar": "missed, with an error in a change of 20%, against a bar of 13% and 44% for predicting no change", "least_change_taken_as_resolved": "22%"}, "refractive index": {"bar": "missed, with an error in a change of 11%, against a bar of 3.5% and 22% for predicting no change", "least_change_taken_as_resolved": "13%"}, "mean bond length": {"bar": "missed, with an error in a change of 2.7% among films, against a bar of 2% and 22% for predicting no change", "least_change_taken_as_resolved": "4%"}, "mean coordination number": {"bar": "missed, with an error in a change of 13% (15% among films), against a bar of 10% and 69% for predicting no change", "least_change_taken_as_resolved": "17%"}}, "failed": {"Tauc gap, between like materials": "an error in a change of 29%, against a bar of 9% and 24% for predicting no change"}}, "atoms_in_the_cell": {"Ge": 7, "Si": 31, "Te": 62}, "density_g_per_cm3": 4.385, "youngs_modulus_gpa": 18.591, "mean_coordination": 2.78, "mean_bond_length_angstrom": 2.538, "formation_energy_ev_per_atom": 0.016, "bulk_modulus_gpa": 12.725, "shear_modulus_gpa": 7.398, "failures": [], "structure_from_the_learned_potential": {"cubic_cell_side_angstrom": 15.161, "positions_angstrom": {"Ge": [[10.823, 7.178, 12.791], [12.634, 11.953, 2.78], [7.534, 5.724, 0.086], [6.88, 10.719, 7.624], [8.387, 11.052, 9.602], [0.515, 6.326, 1.176], [5.688, 0.888, 1.011]], "Si": [[2.908, 8.287, 8.482], [6.642, 1.009, 10.655], [0.177, 2.238, 14.081], [5.455, 12.73, 10.903], [9.869, 10.384, 1.891], [2.333, 12.098, 2.864], [13.981, 11.912, 4.841], [4.478, 11.09, 2.586], [3.02, 1.042, 9.008], [3.929, 4.152, 7.657], [7.221, 3.464, 14.529], [12.935, 14.522, 14.135], [6.518, 9.084, 0.347], [3.3, 3.386, 1.356], [4.884, 7.081, 7.949], [1.617, 4.349, 7.858], [14.608, 13.945, 12.624], [0.584, 12.379, 0.387], [11.877, 10.342, 10.962], [11.513, 12.685, 11.204], [6.822, 8.221, 2.537], [10.785, 2.24, 5.95], [4.518, 11.379, 7.47], [10.077, 9.366, 9.769], [13.605, 4.064, 5.736], [12.804, 10.472, 7.508], [6.678, 13.331, 4.772], [8.369, 2.585, 10.233], [14.396, 5.811, 13.495], [10.796, 3.207, 8.081], [3.697, 11.954, 9.601]], "Te": [[12.007, 9.444, 13.271], [4.683, 2.916, 14.367], [10.765, 8.982, 7.384], [9.891, 4.077, 4.574], [14.97, 7.219, 3.473], [2.875, 9.733, 10.593], [8.224, 1.994, 1.069], [12.797, 4.779, 8.061], [0.979, 4.17, 12.701], [4.895, 13.903, 13.054], [8.05, 4.134, 12.23], [4.368, 1.761, 6.977], [13.139, 1.623, 5.337], [7.154, 8.132, 7.546], [6.614, 5.708, 2.534], [9.037, 7.378, 10.895], [1.014, 6.616, 8.976], [4.324, 2.022, 10.952], [1.367, 0.353, 12.831], [2.605, 9.944, 6.59], [7.319, 0.005, 12.879], [10.158, 12.755, 2.807], [0.719, 10.378, 1.889], [10.806, 13.357, 13.581], [4.449, 5.782, 5.81], [14.025, 10.047, 9.671], [5.054, 5.213, 9.654], [10.745, 1.718, 10.159], [4.291, 10.229, 0.215], [4.406, 13.346, 5.883], [12.301, 9.673, 1.672], [8.342, 11.724, 5.745], [1.987, 13.837, 9.163], [0.987, 13.23, 4.739], [4.534, 2.169, 3.155], [1.046, 2.24, 1.313], [9.507, 0.116, 6.394], [12.808, 1.861, 14.189], [9.142, 8.535, 3.425], [6.292, 12.856, 2.33], [0.811, 2.314, 9.161], [12.528, 5.613, 3.995], [8.517, 10.526, 14.923], [14.176, 9.533, 5.62], [8.404, 4.1, 8.212], [6.14, 7.319, 13.777], [9.72, 13.306, 9.556], [6.874, 10.812, 11.656], [12.647, 5.65, 11.717], [0.936, 4.281, 5.447], [6.299, 14.258, 9.046], [13.47, 14.077, 10.41], [3.084, 5.861, 1.629], [2.581, 13.76, 0.953], [7.518, 0.549, 4.531], [13.858, 13.898, 1.325], [0.488, 7.888, 14.203], [13.482, 5.046, 0.527], [12.582, 12.888, 6.709], [10.122, 6.318, 0.035], [0.186, 11.608, 13.188], [5.062, 9.161, 4.098]]}}, "structure_relaxed_by_dft": {"cubic_cell_side_angstrom": 15.209, "positions_angstrom": {"Ge": [[10.86, 7.166, 12.852], [12.683, 12.053, 2.777], [7.582, 5.755, 0.056], [6.915, 10.735, 7.637], [8.411, 11.057, 9.612], [0.497, 6.378, 1.265], [5.704, 0.875, 0.933]], "Si": [[2.981, 8.276, 8.48], [6.662, 1.015, 10.682], [0.204, 2.237, 14.073], [5.46, 12.727, 10.944], [9.879, 10.5, 1.895], [2.309, 12.121, 2.921], [14.029, 12.003, 4.849], [4.455, 11.102, 2.635], [3.041, 0.996, 8.999], [3.952, 4.093, 7.651], [7.232, 3.488, 14.557], [12.986, 14.586, 14.158], [6.531, 9.135, 0.365], [3.327, 3.428, 1.329], [4.946, 7.063, 7.958], [1.644, 4.31, 7.846], [14.643, 13.973, 12.65], [0.608, 12.44, 0.397], [11.888, 10.37, 11.034], [11.539, 12.705, 11.26], [6.871, 8.252, 2.545], [10.808, 2.286, 5.982], [4.544, 11.381, 7.506], [10.109, 9.385, 9.818], [13.642, 4.109, 5.749], [12.827, 10.559, 7.556], [6.692, 13.352, 4.776], [8.385, 2.59, 10.267], [14.457, 5.796, 13.606], [10.87, 3.171, 8.133], [3.699, 11.965, 9.624]], "Te": [[11.956, 9.474, 13.341], [4.69, 2.945, 14.385], [10.844, 9.001, 7.445], [9.913, 4.256, 4.773], [15.033, 7.29, 3.545], [2.87, 9.747, 10.576], [8.237, 1.993, 1.036], [12.895, 4.716, 8.121], [0.989, 4.189, 12.691], [4.899, 13.93, 13.082], [8.02, 4.165, 12.238], [4.412, 1.703, 6.981], [13.127, 1.686, 5.232], [7.198, 8.127, 7.565], [6.743, 5.734, 2.539], [9.087, 7.387, 10.937], [1.064, 6.62, 8.911], [4.323, 1.982, 10.944], [1.371, 0.316, 12.867], [2.633, 9.966, 6.615], [7.318, 15.188, 12.901], [10.22, 12.874, 2.802], [0.658, 10.434, 1.92], [10.853, 13.401, 13.655], [4.453, 5.765, 5.824], [14.031, 10.114, 9.73], [5.087, 5.168, 9.65], [10.747, 1.697, 10.229], [4.275, 10.244, 0.256], [4.422, 13.332, 5.895], [12.308, 9.767, 1.684], [8.385, 11.797, 5.78], [1.995, 13.844, 9.153], [1.002, 13.289, 4.804], [4.531, 2.15, 3.096], [1.098, 2.221, 1.241], [9.436, 0.219, 6.451], [12.872, 1.88, 14.118], [9.182, 8.662, 3.441], [6.214, 12.918, 2.343], [0.826, 2.268, 9.142], [12.566, 5.757, 4.106], [8.489, 10.642, 14.999], [14.182, 9.626, 5.658], [8.48, 4.09, 8.219], [6.139, 7.357, 13.844], [9.779, 13.318, 9.571], [6.892, 10.798, 11.671], [12.712, 5.65, 11.813], [0.931, 4.248, 5.438], [6.302, 14.279, 9.106], [13.488, 14.095, 10.443], [3.08, 5.88, 1.644], [2.652, 13.757, 0.985], [7.548, 0.504, 4.464], [13.936, 14.015, 1.301], [0.404, 7.923, 14.315], [13.587, 4.988, 0.597], [12.577, 12.954, 6.71], [10.14, 6.353, 0.055], [0.216, 11.656, 13.245], [5.1, 9.17, 4.118]]}}, "run_times": ["melt and quench on a learned NEP in LAMMPS, and an anneal on PET-MAD-S 1.6, 6 runs (100 atoms): 984 to 1,171 s each on 4 vCPUs (AMD EPYC).", "r²SCAN+rVV10 relaxation in VASP, 6 runs (100 atoms): 375 to 989 s each on 16 vCPUs (AMD EPYC, Intel Xeon).", "r²SCAN response to a field in VASP, with no result, 2 runs: 67 to 7,918 s each on 16 vCPUs (AMD EPYC, Intel Xeon).", "r²SCAN+rVV10 elastic constants in VASP, 6 runs (100 atoms): 834 to 1,658 s each on 16 vCPUs (AMD EPYC, Intel Xeon).", "HSE06 levels in VASP, 4 runs (100 atoms): 162 to 227 s each on 16 vCPUs (AMD EPYC, Intel Xeon).", "r²SCAN optical spectrum in VASP, 4 runs (100 atoms): 498 to 1,060 s each on 16 vCPUs (AMD EPYC, Intel Xeon).", "r²SCAN response to a field in VASP, 2 runs (100 atoms): 1,596 to 1,612 s each on 16 vCPUs (Intel Xeon).", "r²SCAN+rVV10 force constants in VASP, 2 runs (100 atoms): 617 to 835 s each on 16 vCPUs (AMD EPYC)."]}